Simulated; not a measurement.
{"formula": "ScGe", "space_group": "Cmcm", "property": "vacancy", "of": {"defect": "Ge vacancy", "charge": 0}, "method": {"name": "r²SCAN supercell, relaxed in a fixed cell", "program": "dft", "known_error": "In 25 pure metals the vacancy's energy was 0.3 eV from the measured one on average and up to 1.1 eV off; no alloy or metallic compound was checked, and of magnetic compounds only two oxides, whose O vacancies were 0.3 and 0.9 eV too high."}, "notes": ["It is in a supercell of 48 atoms that repeats every 10.1 Å.", "In the compound the chemical potential of Ge is at most its element's, and wherever it is lower, the vacancy costs less by as much."], "caution": "Some of these results are doubtful; see the notes after them.", "structure": {"cell": {"a": 4.013, "b": 10.085, "c": 3.767}, "sites": [["Sc", "4c", 0, 0.1364, 0.25], ["Ge", "4c", 0, 0.4102, 0.25]], "relaxed_in": "r²SCAN", "starting_structure": "a calculated one from the Materials Project"}, "values": {"formation_energy_with_its_atom_put_in_its_element_eV": 2.39, "the_same_with_no_atom_moved_eV": 2.52, "element_as": "Ge (space group Fd-3m)", "change_of_net_moment_muB": null}, "ground_state": {"method": "r²SCAN", "program": "dft", "energy_above_hull_meV_per_atom": 0, "magnetic_order": "none"}, "notes_on_the_results": {"notes": ["Relaxing moves the nearest atoms: 2 Ge by 0.11 Å inwards on average; 7 Sc by 0.01 Å inwards on average.", "A learned potential (PET-OMat) gave DFT its first guess, and found no other low minimum by pushing the atoms around this vacancy.", "It came out with a moment of 0.7 μB, which isn't settled, since r²SCAN gives false moments to some non-magnetic metals."]}, "run_times": {"this_property": ["The learned potential PET-OMat, relaxations of a supercell with a vacancy (47 atoms, 1 defect position): 21 s on 16 vCPUs (Intel Xeon).", "r²SCAN relaxation in a fixed cell, 3 runs (3×3×3 k-mesh): from 96 s (48 atoms, 3 steps) to 14 min (47 atoms, spin-polarised, 5 steps) on 16 vCPUs (AMD EPYC), summing to 18 min.", "r²SCAN single point, 6 runs: from 11 s (4 atoms, 1,920 k-points) to 19 min (47 atoms, 160 k-points, spin-polarised) on 16 vCPUs, summing to 35 min.", "r²SCAN single point (4 atoms, 324 k-points): 3 s on 4 vCPUs (AMD EPYC).", "Together these used 14 vCPU-hours.", "Its runs, timed or not, include those on the perfect crystal, but not any shared ones behind its element's energy."]}}